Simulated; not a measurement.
{"formula": "RbLaSnSe3", "space_group": "P2_1/m", "property": "Mössbauer parameters", "of": {"nucleus": "119Sn"}, "method": {"name": "r²SCAN+rVV10", "program": "dft", "known_error": "In our tests its isomer shifts missed 27 measured ones by 0.12 mm/s on average, and its splittings were typically a quarter off, and too large for tin(II)."}, "notes": ["The parameters are for atoms at rest. Velocities are for the γ ray of 23.87 keV. The splitting has the sign of eQVzz, for the excited level's tabulated quadrupole moment Q of −132 mb (Stone, IAEA, INDC(NDS)-0833, 2021).", "The isomer shift is against CaSnO₃ or SnO₂, from the density at the nucleus by a straight line that is fitted to the measured shifts of 27 sites. How well it ranks similar crystals hasn't been tested.", "Spin–orbit coupling is left out, which can move the gradients at and beside Sn. In our tests it moved some heavy elements' by next to nothing, and Bi's in Bi₂Se₃ by over half.", "The remaining notes are on the crystal's structure and ground state.", "The gap in r²SCAN+rVV10 is typically 20 to 30% too narrow, by our tests."], "values": {"sites": {"Sn": {"isomer_shift_mm_per_s": 2.86, "quadrupole_splitting_mm_per_s": 0.95, "Vzz_1e21_V_per_m2": -11.4, "asymmetry": 0.11, "Vzz_axis": "at 40° to its shortest bond (to Se)"}}}, "structure": {"cell": {"a": 8.826, "b": 4.296, "c": 11.507, "beta": 105.86}, "sites": [["Rb", "2e", 0.2413, 0.25, 0.2764], ["La", "2e", 0.6525, 0.25, 0.1515], ["Sn", "2e", 0.1368, 0.25, 0.56], ["Se", "2e", 0.0939, 0.25, 0.7783], ["Se", "2e", 0.5902, 0.25, 0.8856], ["Se", "2e", 0.6571, 0.25, 0.4182]], "relaxed_in": "r²SCAN+rVV10", "starting_structure": "a calculated one from the Alexandria database"}, "ground_state": {"method": "r²SCAN+rVV10", "program": "dft", "energy_above_hull_meV_per_atom": 49, "magnetic_order": "none"}, "notes_on_the_results": {"notes": ["By Löwdin's projections, Sn's valence shell holds 1.65 s and 2.06 p electrons, of which the p orbital along the axis of Vzz holds 0.77 electrons, and the two across it 0.64 each on average. These counts move charge from anions to cations, so they compare only between sites with like neighbours, and to about 0.03 electron. In our tests an imbalance of under 0.2 electron followed the gradient poorly. In a few test crystals an s electron was worth about +3.6 mm/s of shift, and a p electron −0.4."]}, "run_times": {"this_property": ["r²SCAN+rVV10 single point with electric field gradients (12 atoms, 100 k-points): 14 s on 16 vCPUs (Intel Xeon).", "r²SCAN+rVV10 single point (12 atoms, 100 k-points): 19 s on 16 vCPUs (Intel Xeon).", "Together these used 8.8 vCPU-minutes."]}}